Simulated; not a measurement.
{"formula": "Ti5Ru4Zn", "space_group": "P4/mmm", "property": "relaxed structure and formation energy", "method": {"name": "r²SCAN", "program": "dft", "known_error": "On alloys and other crystals with few anions or none in our tests, it missed measured formation enthalpies by 0.05 eV per atom and volumes by 1.5% on average. Its competing phases and elements may have used any of our builds. Put on one zero, their energies agreed within 0.13 meV per atom in nine of ten, but about one magnetic run in fifty ended in another state."}, "notes": ["A learned potential took the relaxation's first steps, and DFT finished it. No distortion of lower symmetry was looked for, except any that an order of spins or orbitals brings, so the crystal may be unstable against one.", "The hull is built from a list of measured and predicted phases of these elements, in the same method. Most of those were relaxed by a learned potential and then loosely by DFT, which in a few left the potential's cell as it was.", "In our tests the cohesive energies of 22 transition metals missed by 0.4 eV per atom on average, and a compound carries its elements' errors in proportion.", "The states at the Fermi level are averaged over about 0.1 eV.", "A label such as Ti1 counts that element's sites, in the structure's order.", "The formation energy is relative to ω-Ti (lower in r²SCAN than its usual form), hcp Ru and hcp Zn.", "Our list of phases has no other structure of this formula, so none was compared."], "values": {"formation_energy_eV_per_atom": -0.712, "energy_above_hull_meV_per_atom": 12, "cohesive_energy_eV_per_atom": 5.72, "band_gap_eV": 0.0, "states_at_fermi_level_per_eV_per_atom": 0.21, "unenhanced_sommerfeld_coefficient_mJ_per_K2_per_mol_of_atoms": 0.51, "density_g_per_cm3": 8.08, "volume_Å3_per_atom": 14.57, "magnetic_order": "none", "dimensions_of_bonding": 3, "is_polar": false, "nearest_neighbours_Å": {"Ti–Ru": 2.64, "Ti–Zn": 2.7}, "neighbours": {"Ti1": "8 Ru at 2.66 Å and 6 Ti (2 at 3.06 and 4 at 3.08 Å)", "Ti2": "8 Ru (4 at 2.66 and 4 at 2.67 Å) and 6 Ti (1 at 3.04, 1 at 3.06 and 4 at 3.08 Å)", "Ti3": "4 Ru at 2.64 Å, 4 Zn at 2.70 Å and 6 Ti (1 at 3.04, 4 at 3.08 and 1 at 3.20 Å)", "Ru1": "8 Ti at 2.66 Å and 6 Ru (1 at 3.06, 1 at 3.07 and 4 at 3.08 Å)", "Ru2": "8 Ti (4 at 2.64 and 4 at 2.67 Å), 5 Ru (1 at 3.07 and 4 at 3.08 Å) and 1 Zn at 3.10 Å", "Zn": "8 Ti at 2.70 Å, 4 Zn at 3.08 Å and 2 Ru at 3.10 Å"}, "lowest_mixture_of_other_formulas": [{"formula": "TiRu", "space_group": "Pm-3m", "share_of_atoms": 0.8, "formation_energy_eV_per_atom": -0.839, "structure_is_from": "the Materials Project"}, {"formula": "TiZn", "space_group": "P4/mmm", "share_of_atoms": 0.2, "formation_energy_eV_per_atom": -0.263, "structure_is_by_analogy": true}], "energy_above_that_mixture_meV_per_atom": 12}, "structure": {"cell": {"a": 3.075, "c": 15.401}, "sites": [["Ti", "1a", 0, 0, 0], ["Ti", "2g", 0, 0, 0.1986], ["Ti", "2g", 0, 0, 0.3961], ["Ru", "2h", 0.5, 0.5, 0.0994], ["Ru", "2h", 0.5, 0.5, 0.299], ["Zn", "1d", 0.5, 0.5, 0.5]], "relaxed_in": "r²SCAN", "before_relaxation": {"source": "a calculated one from the Alexandria database", "space_group": "P4/mmm", "cell": {"a": 3.087, "c": 15.54}, "sites": [["Ti", "1a", 0, 0, 0], ["Ti", "2g", 0, 0, 0.1984], ["Ti", "2g", 0, 0, 0.3954], ["Ru", "2h", 0.5, 0.5, 0.0991], ["Ru", "2h", 0.5, 0.5, 0.2984], ["Zn", "1d", 0.5, 0.5, 0.5]]}}, "notes_on_the_results": {"notes": ["No lower state came from starting with parallel or opposed spins.", "Its electrons could fill whole bands, but these overlap the next by at least 0.99 eV."]}, "run_times": {"relaxation_and_ground_state": ["The learned potential PET-MAD, first guess at the structure, which DFT may not use (10 atoms): 11 s on 4 vCPUs (AMD EPYC).", "r²SCAN single point, 7 runs (10 atoms): from 12 s (64 k-points, spin-polarised) to 22 s (256 k-points, spin-polarised, light settings) on 4 vCPUs (AMD EPYC), summing to 1.9 min.", "r²SCAN single point, 4 runs (20 atoms, 128 k-points, spin-polarised, light settings): 10 to 16 s each on 16 vCPUs (AMD EPYC), summing to 55 s.", "r²SCAN relaxation (10 atoms, 288 k-points, 5 steps): 10 s on 16 vCPUs (AMD EPYC).", "r²SCAN single point with band energies (10 atoms, 324 k-points, bands at 162 k-points): 12 s on 16 vCPUs (AMD EPYC).", "Together these used 29 vCPU-minutes."]}}